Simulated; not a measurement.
{"formula": "SrGa2Si2O8", "space_group": "P2_1/c", "property": "point defect", "of": {"defect": "Si on Ga's site", "site": ["Ga", "4e", 0.0731, 0.6902, 0.0534]}, "method": {"name": "r²SCAN supercell at one k-point, searched from several starting structures in PBEsol, corrected for its size, and set against HSE06's band edges", "program": "VASP 6.6.1, with our DFT code for the band edges and the permittivity, and pydefect 0.10.1 for the correction"}, "notes": ["Charges from +1 to −1 were calculated, in a supercell of 104 atoms whose images lie 12.2 Å apart. There, at one mean-value k-point, away from Γ, VASP relaxed twelve defect structures with PBEsol, and then, with r²SCAN, the best at each charge that the defect held. A relaxation stops, often at its first step in the second functional, once it is predicted to gain under 4 meV more in the first or 8 meV in the second, and that gain is counted. One that runs out of steps may have up to 50 meV left. The size correction (after Kumagai and Oba) uses a static permittivity of 6.5 to 7.1 by axis. Of two sites it is on the one that is lowest at a charge of +1, by 0.02 eV in PBEsol. Its other charges were started only there, and on another site its levels may differ.", "The remaining notes are on the crystal's structure and ground state.", "The gap in r²SCAN is typically 20 to 30% too narrow, by our tests."], "caution": "Some of these results are doubtful; see the notes after them.", "structure": {"cell": {"a": 8.406, "b": 9.512, "c": 9.01, "beta": 90.72}, "sites": [["Sr", "4e", 0.2484, 0.0865, 0.1113], ["Ga", "4e", 0.0731, 0.6902, 0.0534], ["Ga", "4e", 0.4305, 0.0747, 0.7282], ["Si", "4e", 0.0595, 0.0817, 0.7435], ["Si", "4e", 0.4463, 0.7008, 0.062], ["O", "4e", 0.0115, 0.0689, 0.3098], ["O", "4e", 0.0593, 0.6285, 0.6232], ["O", "4e", 0.0635, 0.1932, 0.6074], ["O", "4e", 0.2365, 0.0741, 0.8197], ["O", "4e", 0.2747, 0.6441, 0.0067], ["O", "4e", 0.4261, 0.1965, 0.5727], ["O", "4e", 0.4382, 0.6363, 0.6193], ["O", "4e", 0.4842, 0.0985, 0.3058]], "relaxed_in": "r²SCAN", "starting_structure": "a calculated one from the Materials Project"}, "values": {"host_band_gap_eV": 5.97, "stable_charges": [1, 0], "further_charges_may_be_stable": true, "transition_levels": [{"charges": "+1/0", "above_valence_band_eV": 5.53, "below_conduction_band_eV": 0.44, "kind": "electron localised at the defect"}], "formation_energy_with_fermi_level_at_valence_band_top_eV": {"+1": -3.96, "0": 1.57, "-1": 8.45}, "formation_energy_with_fermi_level_in_mid_gap_eV": -0.97, "growth_for_these_energies": {"favours_the_defect": "most", "chemical_potentials_from_elements_at_0_K_eV": {"Si": -1.88, "Ga": 0.0}, "in_equilibrium_with": ["elemental Ga", "solid SiO₂ from the Materials Project", "solid SrSiO₃ from the Materials Project"]}, "opposite_growth": {"chemical_potentials_from_elements_at_0_K_eV": {"Si": -7.14, "Ga": -3.57}, "in_equilibrium_with": ["O₂ gas at 1000 K and 1 bar", "solid Ga₂O₃ from the Materials Project", "solid Sr₂Ga₂SiO₇ (structure by analogy)"], "adds_to_formation_energy_eV": 1.69}, "unpaired_electrons": {"+1": 0, "0": 1}, "capture_of_a_carrier": {"charge_before": 0, "captures": "hole", "zero_phonon_line_eV": 5.53, "relaxation_energy_eV": 2.08, "mean_phonon_energy_meV": 62, "huang_rhys_factor": 33.8, "classical_barrier_to_nonradiative_capture_eV": 1.43, "emission_peak_if_radiative_eV": 3.45, "emission_width_at_300_K_eV": 0.93}}, "ground_state": {"method": "r²SCAN", "program": "our DFT code", "energy_above_hull_meV_per_atom": 0, "magnetic_order": "none"}, "notes_on_the_results": {"notes": ["Aligned by the mean electrostatic potential, HSE06's valence-band top lies 0.85 eV below r²SCAN's, and its conduction-band bottom 0.36 eV above r²SCAN's, whose gap is 4.76 eV with the supercell's settings. Unless it is said below, a deep level stays put while those edges move, so its depth changes by that edge's shift.", "At the level (+1/0) the electron is localised on a single Ga (one with 4 O neighbours). Its energy is taken from the orbital that it fills, in the distorted cell with that orbital empty, since r²SCAN would spread it out, and moves with the conduction-band bottom from r²SCAN to HSE06. It isn't known whether the defect can turn negative, since no starting structure put a second electron into the first one's distortion.", "At a charge of +1, it has 4 O at 1.63 Å, where Ga had 4 O at 1.80 to 1.84 Å. At a charge of 0 the defect has the localised electron. 46% of its orbital is on one Ga, with 40% in all on three O nearby. The Ga's 4 bonds to O, of 1.82 to 1.85 Å, lengthen by between 0.11 and 0.21 Å. The Ga moves 0.31 Å relative to those neighbours.", "At a charge of 0 the defect can capture a hole from the valence-band top, which frees 5.53 eV. The atoms then move, by 4.1 amu^½ Å in mass-weighted distance, and give 2.08 eV to phonons, so the emission peaks at 3.45 eV. Of that relaxation, 0.38 eV is the correction for the cell's size, mostly for the ions' polarisation beyond it. The motion and its forces are only those within the cell. By the forces that set off that motion, the phonons' mean energy is 62 meV, and so the Huang–Rhys factor is 34. That makes the band 0.84 eV wide at half its height in the cold, and 0.93 eV at 300 K. The two states' parabolas cross 1.4 eV up, which is the classical barrier to capture without light. Any error in HSE06's gap passes into these energies. Stiff modes rule the phonons' mean energy, so the Huang–Rhys factor is a lower bound. The hole is taken from its band's edge, though by this method it first traps itself in this crystal, by 0.92 eV, which would lower the zero-phonon line by as much. In our tests in GaN, this method's emission peaks were 0.15 to 0.9 eV too low.", "O₂ is taken as no richer than at 1000 K and 1 bar, and all else is at 0 K. With the Fermi level less than 3.96 eV above the valence-band top its energy is below zero, so it would form until it had pushed the Fermi level back.", "Only the nearest neighbours are listed, so longer bonds may be left out. HSE06 often makes so wide a gap too narrow, by a few tenths of an eV or, in the widest, by over 2 eV, so levels may lie further from one edge or both than is given, and one just inside the true gap may be missed. The edges' error also passes into the formation energies of charged states, and of those with a shallow or localised carrier.", "The remaining notes are on the crystal's structure and ground state.", "Learned potentials relaxed some other structures of this formula and put them higher, and DFT didn't calculate them, so one may still be lower."], "on_the_method": {"known_error": "This sort of defect wasn't checked systematically, but donors' levels deeper than 0.1 eV were 0.4 eV from measured ones on average, and anion vacancies' 0.6 eV; formation energies were 0.5 eV off for Schottky and Frenkel pairs, nearly all in halides, and a like calculation of neutral oxygen vacancies was 0.8 eV off."}}, "run_times": {"this_property": ["Our DFT code, r²SCAN single point (52 atoms, 16 k-points): 17 s on 16 vCPUs (Intel Xeon).", "Our DFT code, HSE06 single point (52 atoms, 8 k-points): 2.5 min on 32 vCPUs (Intel Xeon).", "Our DFT code, r²SCAN single point with band energies (52 atoms, 36 k-points, bands at 4 k-points): 33 s on 16 vCPUs (Intel Xeon).", "Our DFT code, r²SCAN DFPT Γ-point phonons, permittivity and Born charges with their ground state (52 atoms, 16 k-points, further k-points of its own for the field's response): 5.0 min on 16 vCPUs (Intel Xeon).", "pydefect, finite-size charge corrections, 18 runs: 2 to 3 s each on 4 vCPUs (AMD EPYC), summing to 40 s.", "Its runs, timed or not, include those on the perfect crystal, and any on an element, but not those behind its hull of competing phases."]}}